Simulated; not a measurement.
{"material": "amorphous SiO₂/largely crystalline HfO₂ with an oxide layer of 50% Sc and 50% Tc", "family": "dipole layers between amorphous silica and largely crystalline hafnia", "design": {"dopant": "Sc", "codopant": "Tc", "share": 50}, "added_cations_1e14_per_cm2": {"Sc": 3.63, "Tc": 3.63}, "method": "Learned potentials made this structure. NEP89 quenched the two films, and PET-MAD relaxed them, and then, with every mass set to 25 u, melted the middle of the stack at 5000 K, held it at 3200 K for 4.5 ps, cooled it to 1400 K in 9 ps and then to 100 K, and relaxed it. r²SCAN at 500 eV (PAW, Γ point, dipole correction) then relaxed it for up to 12 steps, towards 0.12 eV/Å. Atoms tagged 0 stayed where the potentials put them, and those tagged 2 moved as one body. The undoped stacks' and crystalline oxides' values were calculated beforehand in the DFT code, with the same PAW files. A threshold shift is the vacuum step of a blank, which is the same stack with a layer of HfO₂, less this stack's. In trials with Tc alone, no chain of bonds joined the silica to the hafnia in 8 of 11 cells. The shift of such a cell is that of two separate faces with the oxide between them, and not of a bonded gate stack.", "check_against_measurements": "This method missed its check: for six elements, differences between mean shifts were 0.32 V off, where 0.25 was allowed and predicting no change gives 0.44. That supports a large change's direction, and not its size. The other quantities are unchecked. Measured with Sc alone, in other stacks: −0.05 V for a whole film of its oxide, with fixed charge taken out (Adachi et al., ECS Transactions 11(4), 157, 2007). No measured shift was compared for Tc.", "limits": "There is no silicon channel, gate metal or fixed charge, and the layer was put at the interface by hand. The potentials have no explicit long-range electrostatics. PET-MAD's energies favour large dipoles more than r²SCAN's do, so it probably exaggerates differences between layers. The slab's free faces can set its gap. The melt's height is fixed by an assumed volume for each oxide, which the added thickness mostly repeats.", "note": "This is one small glass. Its step scatters from glass to glass by 0.6 to 1.2 V, depending on the layer, so only the mean of many is a prediction. A state's shares are as the DFT code divides it among the atoms, and another division would give other shares.", "zero_of_the_shifts": "The blank only adds HfO₂ to HfO₂, which should shift nothing, yet its vacuum step lies 0.26 ± 0.05 V from that of the stack with no layer, for an unknown cause. So the zero of these shifts is unsure by about that much, and those from the blank were mostly more negative than the measured ones. This layer's mean shift is negative from the blank and positive from the stack with no layer, so the calculation doesn't show which way it moves a threshold.", "threshold_shift_of_all_cells_V": {"mean": -0.241, "standard_error": 0.084, "cells": 105, "mean_from_the_stack_with_no_layer": 0.039}, "left_out_of_the_mean_because": "the gap was under 0.2 eV", "r2SCAN": {"vacuum_step_hafnia_less_silica_eV": 0.472, "slab_gap_eV": 0.023, "highest_filled_state_shares": {"O": 0.94, "Si": 0.0, "Hf": 0.05, "Tc": 0.0, "Sc": 0.01}, "lowest_empty_state_shares": {"O": 0.5, "Si": 0.01, "Hf": 0.0, "Tc": 0.49, "Sc": 0.0}, "threshold_shift_V": -1.422, "largest_force_left_eV_per_angstrom": 0.287, "dopants": {"Sc": {"effective_coordination_number": 4.64, "oxygen_bond_angstrom": 2.065, "share_of_its_oxygens_on_Si": 0.58, "share_of_its_oxygens_on_Hf": 0.37}, "Tc": {"effective_coordination_number": 4.01, "oxygen_bond_angstrom": 1.741, "share_of_its_oxygens_on_Si": 0.24, "share_of_its_oxygens_on_Hf": 0.18}}, "Si_O_Si_bridges": 38, "oxygens_on_one_Si": 18, "O_O_bonds": 0}, "structure_from_the_learned_potentials": {"cell_angstrom": [10.5, 10.5, 31.0], "elements": "O O O O Si O O Si O O O Si O O Si O O Si O O O O O O O O O O Si O Si O Si O O Si O Si O O O O Si O Si O O Si O O Si Si Si O O Si O O O O O Si Si O Si Si O Si Si Si O O O O O O O O O O Hf Hf Hf Hf Hf O Hf O O Hf Hf O O O O O O O O Hf O O O Hf Hf O Hf O O Hf Hf O Hf O O Hf O O O O O O Hf O O Hf Hf Hf O O Hf Hf Hf O Hf O O O O O O O O O Tc O O O O O Sc O O O O O O O O O Sc O Tc Sc O O O O Tc Tc O Sc", "tags": "0100001010110000100011001011011001110111011010101010100011111110001101102121212122212111221212222211221212211112222121111221121121112222111112211111111111111111111111111111", "positions_angstrom": [[1.927, 1.31, 7.87], [8.674, 7.598, 10.291], [3.949, 4.829, 6.099], [0.362, 1.265, 5.749], [1.901, 1.433, 6.237], [4.692, 8.739, 5.615], [8.576, 5.597, 11.969], [2.369, 4.428, 6.229], [3.329, 2.903, 13.774], [0.579, 6.617, 7.673], [3.994, 5.356, 13.991], [8.671, 1.883, 12.908], [9.398, 4.539, 7.45], [5.057, 4.369, 8.3], [8.849, 8.543, 6.295], [2.846, 0.21, 5.723], [1.83, 5.086, 12.303], [0.757, 1.27, 8.987], [10.086, 7.746, 5.574], [2.122, 8.178, 6.094], [7.941, 3.058, 20.903], [9.443, 3.36, 12.691], [7.41, 8.107, 5.662], [7.438, 3.297, 8.675], [5.588, 3.226, 10.502], [5.612, 6.641, 6.909], [4.944, 7.891, 9.728], [3.823, 6.693, 11.779], [5.364, 5.053, 6.869], [2.955, 0.285, 14.028], [5.926, 2.463, 11.878], [6.166, 9.104, 7.733], [8.04, 3.655, 7.198], [5.761, 3.612, 12.998], [0.106, 5.007, 9.767], [9.494, 8.514, 9.295], [9.86, 1.13, 8.182], [3.881, 1.852, 17.484], [4.879, 1.279, 12.076], [2.596, 0.087, 11.264], [2.357, 2.89, 5.676], [4.15, 3.113, 18.489], [7.656, 6.48, 10.974], [6.804, 4.389, 6.388], [4.589, 3.86, 14.121], [1.598, 4.3, 7.685], [4.725, 9.161, 12.051], [5.981, 8.136, 6.425], [2.293, 7.302, 13.878], [1.528, 5.65, 5.474], [4.197, 0.028, 11.324], [9.491, 1.085, 6.595], [6.25, 4.128, 9.39], [8.904, 10.156, 6.143], [3.611, 9.394, 7.921], [0.962, 7.053, 6.156], [7.0, 3.539, 17.965], [0.059, 9.605, 9.58], [2.268, 8.507, 16.4], [0.801, 2.139, 10.282], [6.952, 5.524, 9.872], [1.55, 8.133, 15.045], [4.968, 7.733, 11.36], [8.875, 8.168, 7.869], [4.966, 9.235, 8.812], [0.256, 5.11, 8.188], [6.478, 7.238, 11.765], [2.618, 1.728, 14.644], [3.306, 9.262, 6.321], [2.925, 6.069, 12.99], [4.938, 10.492, 9.823], [8.444, 2.309, 6.375], [2.667, 6.416, 25.464], [2.57, 10.279, 21.859], [2.663, 1.167, 25.467], [4.502, 5.092, 19.982], [6.164, 8.856, 25.522], [6.227, 5.24, 21.893], [4.412, 1.206, 23.512], [8.132, 7.857, 19.532], [9.665, 5.045, 23.992], [4.415, 2.46, 25.096], [0.916, 7.708, 25.094], [7.722, 6.706, 21.407], [7.914, 7.709, 25.094], [9.807, 2.598, 19.116], [1.064, 6.476, 21.356], [9.587, 0.077, 21.832], [7.914, 1.209, 23.512], [0.915, 2.458, 25.095], [9.499, 0.83, 18.44], [2.665, 8.857, 25.526], [10.359, 2.776, 16.32], [0.916, 3.93, 23.706], [0.911, 1.208, 23.51], [2.665, 3.608, 25.524], [9.663, 6.413, 25.464], [7.912, 6.459, 23.509], [7.705, 5.388, 19.801], [0.8, 9.532, 21.115], [6.163, 6.415, 25.464], [9.665, 3.604, 25.517], [3.267, 2.353, 21.022], [2.667, 10.295, 23.997], [1.761, 9.644, 18.027], [6.164, 1.166, 25.467], [6.164, 5.045, 23.993], [8.354, 6.729, 14.289], [10.12, 7.872, 21.468], [7.831, 1.1, 21.386], [2.837, 3.906, 20.043], [7.914, 9.182, 23.706], [6.165, 10.295, 23.996], [9.665, 8.853, 25.518], [6.165, 3.607, 25.521], [9.372, 4.292, 20.049], [4.412, 6.456, 23.507], [1.384, 8.343, 19.472], [2.964, 2.122, 16.172], [0.623, 0.206, 19.504], [6.062, 7.731, 21.33], [4.414, 3.93, 23.707], [4.414, 7.707, 25.094], [8.068, 6.733, 16.916], [2.703, 5.078, 21.861], [7.915, 2.46, 25.095], [6.174, 3.804, 19.729], [6.924, 2.587, 16.264], [4.415, 9.18, 23.708], [9.764, 4.926, 17.97], [4.454, 6.574, 21.442], [4.321, 0.671, 21.269], [9.666, 10.295, 23.994], [0.918, 9.181, 23.708], [2.665, 5.045, 23.994], [7.914, 3.931, 23.705], [0.177, 10.427, 16.97], [1.556, 4.943, 16.549], [6.208, 0.094, 21.975], [6.795, 9.123, 17.453], [2.72, 7.586, 21.482], [9.665, 1.163, 25.467], [0.914, 6.456, 23.51], [9.609, 5.284, 21.818], [9.425, 8.203, 14.233], [8.127, 1.823, 14.447], [9.728, 8.244, 12.578], [8.552, 9.5, 14.928], [8.306, 1.178, 16.853], [0.676, 9.38, 14.338], [9.842, 0.835, 15.278], [1.672, 3.044, 18.438], [5.882, 1.82, 20.145], [7.934, 4.212, 14.981], [7.983, 0.192, 19.551], [0.947, 4.973, 19.963], [5.324, 3.523, 15.496], [4.743, 9.897, 19.822], [9.748, 0.7, 12.788], [5.429, 1.341, 17.086], [0.54, 3.965, 11.352], [10.44, 5.141, 14.276], [7.186, 7.555, 18.09], [6.063, 0.173, 18.731], [3.16, 0.55, 18.138], [7.44, 1.883, 11.853], [1.007, 1.734, 14.316], [0.107, 7.313, 15.364], [8.863, 5.006, 13.78], [0.56, 3.902, 17.408], [5.718, 6.765, 18.342], [1.324, 0.194, 12.826]]}, "structure_after_r2SCAN": {"cell_angstrom": [10.5, 10.5, 31.0], "elements": "O O O O Si O O Si O O O Si O O Si O O Si O O O O O O O O O O Si O Si O Si O O Si O Si O O O O Si O Si O O Si O O Si Si Si O O Si O O O O O Si Si O Si Si O Si Si Si O O O O O O O O O O Hf Hf Hf Hf Hf O Hf O O Hf Hf O O O O O O O O Hf O O O Hf Hf O Hf O O Hf Hf O Hf O O Hf O O O O O O Hf O O Hf Hf Hf O O Hf Hf Hf O Hf O O O O O O O O O Tc O O O O O Sc O O O O O O O O O Sc O Tc Sc O O O O Tc Tc O Sc", "tags": "0100001010110000100011001011011001110111011010101010100011111110001101102121212122212111221212222211221212211112222121111221121121112222111112211111111111111111111111111111", "positions_angstrom": [[1.927, 1.31, 7.87], [8.92, 7.487, 10.244], [3.949, 4.829, 6.099], [0.362, 1.265, 5.749], [1.901, 1.433, 6.237], [4.692, 8.739, 5.615], [8.396, 5.532, 11.91], [2.369, 4.428, 6.229], [3.818, 2.701, 13.984], [0.579, 6.617, 7.673], [4.308, 5.184, 14.025], [8.934, 1.925, 12.966], [9.398, 4.539, 7.45], [5.057, 4.369, 8.3], [8.849, 8.543, 6.295], [2.846, 0.21, 5.723], [2.242, 4.754, 12.222], [0.757, 1.27, 8.987], [10.086, 7.746, 5.574], [2.122, 8.178, 6.094], [9.054, 2.353, 21.028], [9.66, 3.424, 12.698], [7.41, 8.107, 5.662], [7.438, 3.297, 8.675], [5.774, 3.336, 10.631], [5.612, 6.641, 6.909], [4.865, 7.873, 9.68], [4.143, 6.503, 11.79], [5.364, 5.053, 6.869], [3.26, 0.09, 13.853], [6.194, 2.449, 11.925], [6.166, 9.104, 7.733], [8.04, 3.655, 7.198], [6.152, 3.505, 13.142], [0.155, 5.012, 9.776], [9.622, 8.494, 9.243], [9.86, 1.13, 8.182], [4.4, 1.192, 17.419], [5.159, 1.241, 12.043], [2.749, 0.272, 11.166], [2.357, 2.89, 5.676], [4.439, 2.242, 18.609], [7.71, 6.526, 10.84], [6.804, 4.389, 6.388], [5.006, 3.744, 14.292], [1.598, 4.3, 7.685], [4.676, 9.122, 11.988], [5.981, 8.136, 6.425], [2.446, 6.97, 13.743], [1.528, 5.65, 5.474], [4.332, 0.069, 11.31], [9.491, 1.085, 6.595], [6.278, 4.17, 9.385], [8.904, 10.156, 6.143], [3.611, 9.394, 7.921], [0.962, 7.053, 6.156], [7.402, 3.197, 18.287], [0.179, 9.606, 9.478], [2.532, 8.251, 16.156], [0.819, 2.143, 10.272], [6.97, 5.62, 9.721], [1.735, 7.864, 14.866], [5.044, 7.726, 11.298], [8.875, 8.168, 7.869], [4.966, 9.235, 8.812], [0.256, 5.11, 8.188], [6.635, 7.463, 11.566], [3.039, 1.46, 14.652], [3.306, 9.262, 6.321], [3.248, 5.794, 12.956], [5.064, 10.486, 9.808], [8.444, 2.309, 6.375], [3.461, 5.742, 25.699], [3.357, 9.67, 22.034], [3.457, 0.493, 25.702], [5.28, 4.428, 20.183], [6.958, 8.182, 25.758], [7.065, 4.543, 22.09], [5.206, 0.533, 23.748], [8.699, 7.456, 19.824], [10.459, 4.371, 24.228], [5.209, 1.786, 25.332], [1.71, 7.035, 25.33], [8.539, 6.154, 21.662], [8.708, 7.035, 25.329], [10.88, 2.429, 18.883], [1.835, 5.776, 21.711], [10.378, -0.617, 22.013], [8.708, 0.535, 23.747], [1.709, 1.785, 25.33], [10.191, 0.67, 18.522], [3.459, 8.183, 25.761], [10.819, 3.03, 16.241], [1.71, 3.256, 23.942], [1.705, 0.534, 23.746], [3.459, 2.934, 25.759], [10.457, 5.739, 25.7], [8.706, 5.785, 23.745], [8.594, 4.867, 20.077], [1.677, 8.919, 21.054], [6.957, 5.742, 25.7], [10.459, 2.931, 25.753], [3.827, 1.788, 21.227], [3.461, 9.621, 24.233], [2.23, 9.267, 17.884], [6.958, 0.493, 25.702], [6.958, 4.372, 24.229], [8.474, 6.87, 14.235], [11.042, 7.273, 21.458], [8.69, 0.419, 21.626], [3.59, 3.309, 20.109], [8.708, 8.508, 23.942], [6.959, 9.622, 24.232], [10.459, 8.179, 25.753], [6.959, 2.933, 25.756], [10.273, 3.763, 20.222], [5.206, 5.783, 23.743], [2.258, 8.002, 19.339], [3.398, 1.553, 16.212], [1.187, -0.275, 19.52], [6.813, 7.052, 21.709], [5.208, 3.256, 23.942], [5.208, 7.034, 25.33], [8.456, 6.407, 17.179], [3.566, 4.52, 22.121], [8.709, 1.786, 25.33], [7.076, 3.407, 20.268], [7.32, 2.489, 16.497], [5.209, 8.506, 23.943], [10.6, 5.009, 18.363], [5.147, 5.969, 21.662], [5.069, 0.245, 21.55], [10.46, 9.621, 24.23], [1.712, 8.508, 23.943], [3.459, 4.371, 24.23], [8.708, 3.258, 23.941], [0.669, 10.376, 16.908], [1.643, 5.443, 16.103], [7.002, -0.513, 22.177], [7.39, 8.891, 17.76], [3.438, 7.007, 21.508], [10.459, 0.489, 25.702], [1.708, 5.782, 23.745], [10.389, 4.73, 22.069], [9.566, 8.339, 14.179], [8.47, 1.913, 14.535], [9.519, 8.606, 12.514], [8.859, 9.623, 15.015], [8.881, 1.233, 17.005], [0.958, 9.084, 13.986], [10.251, 1.105, 15.468], [2.584, 3.816, 17.992], [6.588, 1.5, 20.57], [8.4, 4.333, 14.991], [8.681, -0.059, 19.632], [1.767, 4.261, 20.357], [5.774, 3.528, 15.675], [5.495, 9.666, 19.961], [10.055, 0.808, 12.797], [6.013, 1.018, 17.008], [0.742, 3.918, 11.306], [10.641, 5.505, 13.745], [7.697, 7.296, 18.4], [6.753, 0.078, 18.898], [3.911, -0.262, 17.92], [7.708, 1.86, 11.895], [1.435, 1.621, 14.361], [0.193, 7.36, 15.309], [9.025, 5.111, 13.631], [1.14, 4.262, 17.191], [6.223, 6.586, 18.824], [1.549, 0.202, 12.776]]}, "run_times": ["melt and quench of 2 cells with the learned potential PET-MAD, 64 runs (172 atoms): 2,296 to 7,483 s each on 4 vCPUs (AMD EPYC, Intel Xeon).", "r²SCAN relaxation, 128 runs (172 atoms): 174 to 1,281 s each on 16 vCPUs (AMD EPYC, Intel Xeon).", "HSE06 single point, 4 runs (172 atoms): 741 to 2,002 s each on 16 vCPUs (AMD EPYC, Intel Xeon)."]}